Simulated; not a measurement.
{"formula": "Ba4HfAs4", "space_group": "P4_2/nmc", "property": "surface energy and band edges", "of": {"face": "(1 0 0)", "termination": "Ba (out of BaAs), with As (out of BaAs) at 0.46 Å and Ba2HfAs2 at 2.59 Å beneath it as cut"}, "method": {"name": "r²SCAN+rVV10 on a slab, with HSE06 for the band edges that are marked so", "program": "dft", "known_error": "In our tests on ten faces, ionisation energies were on average 0.4 eV off in HSE06 and 0.8 in r²SCAN, and up to 1.1 and 1.7 too low (MgO), and seven faces' affinities 0.3 and 0.4 eV off on average, and up to 0.9 and 1.2; the surface energy is untested."}, "notes": ["The cut isn't flat, but goes round some atoms.", "The cut breaks 12.0 Ba–As (3.34 Å) bonds per nm², for the two new faces together.", "The slab is bare and stoichiometric. A learned potential (PET-OMat) chose its cut and starting positions, from which r²SCAN+rVV10 relaxed it, with its middle held. A reconstruction may have been missed.", "The values leave out spin–orbit coupling."], "caution": "The crystal's structure or ground state is in some doubt; see the notes after the results.", "values": {"surface_energy_J_per_m2": 0.69, "ionisation_energy_eV": 2.95, "electron_affinity_eV": 1.92, "ionisation_energy_hse06_eV": 3.12, "electron_affinity_hse06_eV": 1.74, "gap_at_face_eV": 1.03, "tensile_surface_stress_averaged_over_directions_N_per_m": 0.2, "outer_atoms_move_out_from_slab_middle_A": {"Ba": -0.12}}, "structure": {"origin_choice": 2, "cell": {"a": 9.409, "c": 7.109}, "sites": [["Ba", "8g", 0.25, 0.0255, 0.584], ["Hf", "2a", 0.75, 0.25, 0.75], ["As", "8g", 0.25, 0.5238, 0.0458]], "relaxed_in": "r²SCAN+rVV10", "starting_structure": "a calculated one from the Alexandria database", "slab": {"atoms": 54, "thickness_A": 28.2, "surface_cell": {"a": 7.11, "b": 9.41, "gamma": 90.0}}}, "ground_state": {"method": "r²SCAN+rVV10", "program": "dft", "energy_above_hull_meV_per_atom": 21, "magnetic_order": "none"}, "notes_on_the_results": {"notes": ["The remaining notes are on the crystal's structure and ground state.", "The crystal lies 21 meV per atom above another structure of this formula, one built by analogy with a form of Ba₄TiAs₄, in space group P-43n.", "At its size, the gap in r²SCAN+rVV10 is typically 20 to 40% too narrow, by our tests, and can be under half the real one."]}, "run_times": {"this_property": ["The learned potential PET-OMat, first guess at the structure, which DFT may not use (18 atoms): 8 s on 4 vCPUs (AMD EPYC).", "The learned potential PET-OMat, screening and relaxations of candidate slabs, 3 runs (at most 128 atoms): from 58 s (1 face) to 7.0 min (13 faces) on 16 vCPUs (AMD EPYC), summing to 9.3 min.", "r²SCAN+rVV10 relaxation in a fixed cell, 6 runs (cell with vacuum): from 20 s (36 atoms, 6 k-points, 5 steps) to 2.5 min (90 atoms, 3 k-points, 5 steps) on 16 vCPUs, summing to 6.5 min.", "r²SCAN+rVV10 single point, 8 runs (cell with vacuum): from 11 s (36 atoms, 6 k-points) to 47 s (90 atoms, 3 k-points) on 16 vCPUs, summing to 3.2 min.", "r²SCAN+rVV10 single point, 4 runs: from 18 s (18 atoms, 3×3×3 k-mesh) to 34 s (36 atoms, 2 k-points, cell with vacuum) on 4 vCPUs (Intel Xeon), summing to 97 s.", "r²SCAN+rVV10 single point with band energies, 3 runs (cell with vacuum): from 47 s (54 atoms, 9 k-points, bands at 14 k-points) to 2.7 min (90 atoms, 3 k-points, bands at 11 k-points) on 16 vCPUs (AMD EPYC), summing to 4.4 min.", "r²SCAN+rVV10 single point with band energies, 2 runs (18 atoms, bands at 1 k-point): 17 s (3×3×3 k-mesh) and 20 s (36 k-points) on 4 vCPUs (Intel Xeon).", "HSE06 single point with band energies (18 atoms, 36 k-points, bands at 2 k-points): 66 s on 32 vCPUs (Intel Xeon).", "HSE06 single point, 3 runs (cell with vacuum): from 33 s (36 atoms, 2 k-points) to 1.8 min (54 atoms, 2 k-points) on 16 vCPUs (AMD EPYC), summing to 3.2 min.", "Together these used 7.8 vCPU-hours.", "These runs were for 3 cuts of its faces together."]}}